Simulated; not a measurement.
{"formula": "BaPt2S4", "space_group": "P2_1/m", "property": "quasiparticle band gap", "method": {"name": "G₀W₀ from r²SCAN, without phonons or spin–orbit coupling, but for the values that name the coupling", "program": "dft", "known_error": "In our tests on nine compounds of Fe, Co, Ni, Ru or Pt without moments, whose gaps are under 3 eV, G₀W₀ from r²SCAN missed the measured gap by 0.25 eV on average, and was usually too wide."}, "notes": ["For the gap with spin–orbit coupling, each band edge is moved as the coupling moves it in r²SCAN.", "The DFT code gives the quasiparticle levels, and our own scripts extrapolate them in plane waves and k-points and interpolate them onto a denser mesh of k-points.", "Coordinates of k are in the reciprocal axes of the conventional cell."], "caution": "Some of these results are doubtful; see the notes after them.", "structure": {"cell": {"a": 6.868, "b": 6.919, "c": 7.087, "beta": 109.72}, "sites": [["Ba", "2e", 0.2799, 0.25, 0.4939], ["Pt", "2a", 0, 0, 0], ["Pt", "2e", 0.5094, 0.25, 0.005], ["S", "2e", 0.0162, 0.25, 0.7861], ["S", "2e", 0.7877, 0.25, 0.5028], ["S", "4f", 0.3605, 0.0037, 0.1334]], "relaxed_in": "r²SCAN", "starting_structure": "a guess, made by putting other elements into another crystal's structure, and relaxing or resizing it with learned potentials"}, "values": {"band_gap_eV": 2.16, "gap_type": "indirect", "valence_top_at": "zone-boundary point k = (0.5, 0, 0)", "conduction_bottom_at": "zone-boundary point k = (0.5, 0, −0.5)", "least_direct_gap_eV": 2.27, "least_direct_gap_at": "near k = (0.47, 0, −0.35)", "numerical_error_eV": 0.07, "quasiparticle_weight_at_valence_top": 0.75, "quasiparticle_weight_at_conduction_bottom": 0.77, "gap_between_the_same_states_in_r²SCAN_eV": 1.43, "gap_between_the_same_states_with_bare_exchange_eV": 7.8, "band_gap_with_spin_orbit_eV": 2.16, "gap_type_with_spin_orbit": "indirect, but nearly direct", "least_direct_gap_with_spin_orbit_eV": 2.22}, "ground_state": {"method": "r²SCAN", "program": "dft", "energy_above_hull_meV_per_atom": 0, "band_gap_eV": 1.42, "band_gap_with_spin_orbit_eV": 1.42, "magnetic_order": "none"}, "notes_on_the_results": {"notes": ["In r²SCAN the valence-band top is at a point near k = (0.26, 0.31, 0.14), where G₀W₀'s band is too near its own top to tell which is higher.", "On 20 k-points, with the screening and the empty bands cut off at 100 eV, G₀W₀'s gap is an unconverged 2.09 eV. Extrapolating the mesh, from 8 and 20 points, changes that by 0.00 eV. Extrapolating the basis, by runs with harder PAW files and cutoffs of up to 260 eV on a coarser mesh, and by a remainder that is fitted to higher cutoffs in small cells, changes it by +0.06 eV. The numerical error is about ±0.07 eV, mostly from the basis.", "Spin–orbit coupling changes r²SCAN's gap by under 0.02 eV."]}, "run_times": {"this_property": ["G₀W₀@r²SCAN quasiparticle energies with their ground state, 4 runs (14 atoms): from 21 s (2 k-points, 790 bands, 100 eV screening cutoff) to 82 s (2 k-points, 1,596 bands, 165 eV screening cutoff) on 4 vCPUs (Intel Xeon), summing to 2.9 min.", "G₀W₀@r²SCAN quasiparticle energies with their ground state, 2 runs (14 atoms): 29 s (20 k-points, 790 bands, 100 eV screening cutoff) and 69 s (2 k-points, 3,089 bands, 260 eV screening cutoff) on 16 vCPUs (Intel Xeon).", "r²SCAN single point with band energies, 2 runs (14 atoms, 36 k-points): 11 s (bands at 3 k-points) and 12 s (bands at 5 k-points) on 4 vCPUs (Intel Xeon).", "r²SCAN+SOC single point with band energies (14 atoms, 36 k-points, with a search for the band edges over many further k-points): 20 s on 16 vCPUs (Intel Xeon).", "Together these used 45 vCPU-minutes."]}}